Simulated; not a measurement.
{"formula": "CaCo2AsN", "space_group": "Cmcm", "property": "magnetic ground state among collinear orders", "method": {"name": "r²SCAN", "program": "dft", "known_error": "On metals of V to Ni other than oxides and halides in our tests, it told rightly whether a magnet has a net moment or is an antiferromagnet in 82 of 96, made strong magnets' net moments 14% too large on average, and gave moments to 13 of 22 that have no magnetic order. Its competing phases and elements may have used any of our builds. Put on one zero, their energies agreed within 0.13 meV per atom in nine of ten, but about one magnetic run in fifty ended in another state."}, "notes": ["The moments are spins alone, and a site's is that within a sphere whose radius is about 0.4 of its atom's shortest bond.", "Plain r²SCAN's moments in the antiferromagnetic metals that we tested were about right where the measured ones are large, but 1 to 2 μB too high where those are about 2 μB or less. Plain r²SCAN also gives moments, small or large, to many metals that have no magnetic order."], "caution": "Some of these results are doubtful; see the notes after them.", "values": {"magnetic_order": "antiferromagnetic", "kind_of_order_is_decided_in_this_method": true, "net_moment_μB_per_formula_unit": 0.0, "site_moments_μB": {"Co": [1.25, -1.25]}, "list_of_orders": [{"order": "the ground state's order (spins opposed in all of the Co–Co pairs at 2.66 Å, none at 2.75 Å and all at 3.52 Å)", "energy_meV_per_magnetic_atom": -42}, {"order": "spins opposed in none of the Co–Co pairs at 2.66 Å, half at 2.75 Å and all at 3.52 Å", "energy_meV_per_magnetic_atom": -31}, {"order": "spins opposed in none of the Co–Co pairs at 2.66 Å, none at 2.75 Å and all at 3.52 Å (1.0 μB on Co)", "energy_meV_per_magnetic_atom": -20}, {"order": "spins opposed in all of the Co–Co pairs at 2.66 Å, none at 2.75 Å and none at 3.52 Å (0.9 μB on Co)", "energy_meV_per_magnetic_atom": -11.0}, {"order": "parallel spins (0.5 μB on Co)", "energy_meV_per_magnetic_atom": 0}]}, "structure": {"cell": {"a": 3.655, "b": 10.924, "c": 6.816}, "sites": [["Ca", "4c", 0, 0.4594, 0.25], ["Co", "8f", 0, 0.1593, 0.0507], ["As", "4c", 0, 0.7328, 0.25], ["N", "4a", 0, 0, 0]], "relaxed_in": "r²SCAN", "starting_structure": "a calculated one, made by putting other elements into a structure from the Materials Project or the Crystallography Open Database and relaxing it with the learned potential PET-OMat"}, "ground_state": {"method": "r²SCAN", "program": "dft", "energy_above_hull_meV_per_atom": 0}, "notes_on_the_results": {"notes": ["By their coarse meshes of k-points, the list's energies can be several meV off.", "Spins are opposed in all of the Co–Co pairs at 2.72 Å and in none at 2.78 Å. The pairs that N bridges at over 140° are Co–N–Co at 3.55 Å (180°), all opposed.", "This is the lowest state found from 15 collinear starts. The list's distances and energies, per Co, are from rougher runs with fewer k-points, on the structure relaxed from parallel spins. With the two compared states relaxed and with the full k-points, this state lies 55 meV per Co below parallel spins. The list leaves out further states, from −10.1 up."]}}